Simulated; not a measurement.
{"formula": "Mn3VCl8", "space_group": "R-3m", "property": "orbital make-up of the electronic states", "method": {"name": "r²SCAN+U+rVV10 (U = 1.7 eV on Mn and 1 eV on V), with Löwdin's projections of the states", "program": "our DFT code", "known_error": "In our tests on eleven compounds of Cr to Ni, VASP's U, which acts on other orbitals than our DFT code's, gave the d states 1 to 9 points more of the valence edge, in one made the lowest empty state another band's, and moved the d states' centre up by up to 0.4 eV and the anion's p down by up to 0.6 in the five where those were compared, while another choice of orbitals often changes a share by 10 to 60% of itself."}, "notes": ["Our DFT code projects the states on free atoms' orbitals, made orthogonal by Löwdin's method, and our own script averages over energy, so counts and shares are approximate.", "A shell's centre is the mean energy of the middle 80% of its filled states, over all its element's atoms, and its marks are the means around their 10% and 90% points. Its count includes its share of the bonds, so a formally empty shell has one too.", "Energies are from the valence-band top, and states are counted down to −12 eV, or −17 for V 3d and Cl 3p. A shell may have gaps between its marks, so its centre is a mean and needn't be a level. Weight in a distant band can pull a mark far out, and the centre too.", "The U lowers the filled states of the shell that it acts on and raises the empty ones, so these figures depend on its size.", "The shares of the highest filled and the lowest empty state are means over any states that are degenerate with them. Those within 0.3 eV can differ, since a flatter band nearby can outweigh that state.", "The rest of the states lies in shells that aren't named, such as most elements' outer s, or in no orbital, as between the atoms. Most metals' empty p shells aren't projected on, so their neighbours' counts and shares take in part of that weight.", "The remaining notes are on the crystal's structure and ground state.", "In our tests on five chlorides and bromides, the gap in r²SCAN with a U was up to 1.5 eV too narrow.", "r²SCAN+U+rVV10 can choose the wrong magnetic order, or give one to a crystal that really has none."], "caution": "The crystal's structure or ground state is in some doubt; see the notes after the results.", "values": {"filled_shells": {"Mn 3d": {"electrons_per_atom": 5.2, "centre_eV": -3.82, "lower_mark_eV": -5.3, "upper_mark_eV": -1.7}, "V 3d": {"electrons_per_atom": 3.6, "centre_eV": -0.8, "lower_mark_eV": -4.3, "upper_mark_eV": 0.0}, "Cl 3p": {"electrons_per_atom": 5.6, "centre_eV": -3.7, "lower_mark_eV": -5.2, "upper_mark_eV": -2.0}}, "shares_within_0.3_eV_of_the_valence_band_top_percent": {"V 3d": 88, "Cl 3p": 10, "Mn 3d": 1, "the rest": 1}, "shares_within_0.3_eV_of_the_conduction_band_bottom_percent": {"Mn 3d": 81, "V 3d": 8, "Cl 3p": 2, "the rest": 9}, "shares_of_the_highest_filled_state_percent": {"V 3d": 88, "Cl 3p": 11, "the rest": 1}, "shares_of_the_lowest_empty_state_percent": {"Mn 3d": 88, "V 3d": 1, "Cl 3p": 1, "the rest": 9}}, "structure": {"cell": {"a": 7.32, "c": 17.476}, "sites": [["Mn", "9d", 0.5, 0, 0.5], ["V", "3b", 0, 0, 0.5], ["Cl", "6c", 0, 0, 0.2465], ["Cl", "18h", 0.1642, 0.8358, 0.5796]], "relaxed_in": "r²SCAN+U+rVV10 (U = 1.7 eV on Mn and 1 eV on V)", "starting_structure": "a calculated one from the Alexandria database"}, "ground_state": {"method": "r²SCAN+U+rVV10", "program": "our DFT code", "energy_above_hull_meV_per_atom": 0, "magnetic_order": "antiferromagnetic", "kind_of_order_is_decided_in_this_method": false}, "notes_on_the_results": {"notes": ["The remaining notes are on the crystal's structure and ground state.", "The magnetic order is undecided, since the lowest states are too close to rank with confidence.", "The gap depends on the order: in r²SCAN+U+rVV10 and on the same k-points, another state, with a net moment of 12.0 μB per formula unit, has a gap that is 0.10 eV narrower."]}, "run_times": {"this_property": ["Our DFT code, r²SCAN+U+rVV10 single point with density of states (24 atoms, 4×4×4 k-mesh, 9×9×9 k-mesh for the density of states, spin-polarised): 93 s on 16 vCPUs (Intel Xeon)."]}}